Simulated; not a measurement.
{"formula": "MgZr3Zn2", "space_group": "P4/mmm", "property": "optical response and colour of a metal", "method": {"name": "r²SCAN", "program": "dft", "known_error": "In our tests on 21 metals, its reflectance near 633 nm missed the measured one by 4 percentage points in the median, but by 19 to 28 in copper, TiN and AuAl₂, and in an earlier test by 38 in VN."}, "notes": ["The spectrum is that of independent particles, without local fields or spin–orbit coupling. The free electrons' damping isn't calculated, but taken as 0.1 eV. The transitions between bands are smeared by 0.1 eV, and their lifetimes, which would smooth peaks and dips, are left out.", "A reflectance is a flat surface's at normal incidence, and the colour is that of its mirror reflection in daylight. They and ε are means over polarisations. The film is free-standing and has that mean ε, and the sunlight is AM1.5G. The sphere is far smaller than the wavelength, and a value for a range is a mean over photon energy.", "The lowest plasmon is taken as the first energy at which ε₁ rises through zero with an ε₂ under 2, or under 5 if that zero is sharp. The strongest peak of energy loss can lie far higher. Over 8 eV ε₁ often grazes zero, so the plasmon can be many eV wide, and another zero could have counted. Its energy hasn't been tested against measurement."], "structure": {"cell": {"a": 3.375, "c": 10.265}, "sites": [["Mg", "1a", 0, 0, 0], ["Zr", "1d", 0.5, 0.5, 0.5], ["Zr", "2h", 0.5, 0.5, 0.1821], ["Zn", "2g", 0, 0, 0.339]], "relaxed_in": "r²SCAN", "starting_structure": "a calculated one from the Alexandria database"}, "values": {"unscreened_plasma_energy_of_free_electrons_eV": 2.06, "polarisation_of_plasmon_and_onset": "none, as they are those of the mean ε", "lowest_plasmon_eV": 14.77, "interband_onset_eV": null, "reflectance_percent": {"450 nm": 60, "550 nm": 60, "633 nm": 58, "650 nm": 57}, "permittivity_at_633_nm": {"ε1": 3.2, "ε2": 29}, "interband_ε2": {"0.5 eV": 60, "0.75 eV": 36, "1 eV": 27, "1.25 eV": 23, "1.5 eV": 28, "2 eV": 29, "3 eV": 13, "5 eV": 6.3}, "colour_CIELAB": {"L*": 81, "a*": -1, "b*": 0, "C*": 1}, "sunlight_absorbed_by_an_opaque_piece_percent": 43, "daylight_through_a_10_nm_film_percent": 17, "width_of_hyperbolic_range_eV": 0.0, "absorption_of_a_small_sphere_in_water_um2_per_um3": {"400 to 700 nm": 13, "700 to 1350 nm": 4.3}, "mean_interband_ε2_from_800_to_2500_nm": 32}, "ground_state": {"method": "r²SCAN", "program": "dft", "energy_above_hull_meV_per_atom": 47, "magnetic_order": "none"}, "notes_on_the_results": {"notes": ["The free electrons' plasma energy is 2.06 eV (2.0 across c and 2.1 along c). The mean ε₁ first rises through zero at 0.27 eV, but with an ε₂ of 112 that is too damped to count as a plasmon. The lowest zero that is sharp, or has little loss, is the plasmon at 14.77 eV.", "Up to 8 eV, the mean ε₂ of the transitions between bands has local peaks of 29 at 1.9 eV and 7.6 at 7.0 eV. It is already over 1 at 0.3 eV, the lowest energy that is looked at, so no onset is given. A clear window, in which it stays under 1 just above the plasmon, is looked for only where the plasmon lies under 5 eV.", "At 633 nm, by axis, ε is 5.1 + 26i across c and −0.55 + 35i along c. Depending on the polarisation, it reflects 55% across c and 63% along c, a contrast of 7 points by the unrounded values.", "The absorption of a small sphere of it in water has no strong, clear peak between 0.5 and 5 eV, but rises to 71 μm² per μm³ by 5 eV. The sphere's plasmon needs ε₁ near −3.5 and a small ε₂.", "From 5.31 eV to 5.87 eV, ε₁ is negative for one polarisation and positive for another, and that is the widest of several such stretches. But to count as hyperbolic it has to be larger in size than ε₂ in both, and no such range is 0.05 eV wide. Within that stretch it comes nearest at 5.68 eV, where ε is 1.1 + 5.3i across c and −1.1 + 4.9i along c."]}, "run_times": {"this_property": ["r²SCAN single point with independent-particle optics (6 atoms, 486 k-points, 86 bands, k·p interpolation between the k-points): 52 s on 4 vCPUs (Intel Xeon)."]}}